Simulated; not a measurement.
{"formula": "La2Sc3", "space_group": "R-3m", "property": "plasma frequency and Fermi velocity", "method": {"name": "r²SCAN", "program": "The DFT code and BoltzTraP2 26.3.1", "known_error": "In our tests on 28 metals, its plasma frequencies missed the measured ones by 13% in the median and were mostly too high, most of all in the magnets Fe and FeSn, at 1.7 and 2.6 times the measured."}, "notes": ["BoltzTraP2 interpolated the bands from 1169 irreducible k-points. The sums over the Fermi surface are at 300 K, without spin–orbit coupling. The plasma frequency is Drude's, unscreened. All electrons are taken to have one mean free path λ, which isn't calculated. Correlations that make electrons heavier are left out.", "These are the figures of the magnetic order that is given, and can change much with that order."], "caution": "The crystal's structure or ground state is in some doubt; see the notes after the results.", "values": {"plasma_frequency_eV": 2.71, "rms_fermi_velocity_1e5_m_per_s": 2.85, "resistivity_times_mean_free_path_1e-16_ohm_m2": 20.8, "lowest_plasma_frequency_eV": 1.78, "highest_plasma_frequency_eV": 3.07, "resistivity_times_mean_free_path_along_best_axis_1e-16_ohm_m2": 16.8, "resistivity_times_mean_free_path_along_worst_axis_1e-16_ohm_m2": 40.0}, "structure": {"cell": {"a": 3.487, "c": 41.404}, "sites": [["La", "6c", 0, 0, 0.4009], ["Sc", "3a", 0, 0, 0], ["Sc", "6c", 0, 0, 0.1973]], "relaxed_in": "r²SCAN", "starting_structure": "a calculated one from the Alexandria database"}, "ground_state": {"method": "r²SCAN", "program": "dft", "energy_above_hull_meV_per_atom": 102, "magnetic_order": "antiferromagnetic"}, "notes_on_the_results": {"notes": ["The plasma frequency is 3.07 eV in the ab plane and 1.78 along c, with a root mean square of 2.71. On their own k-mesh, these sums have 1.00 states per eV and atom at the Fermi level.", "The resistivity times λ is 16.8 × 10⁻¹⁶ Ω m² in the ab plane and 40.0 along c, with a harmonic mean of 20.8.", "The remaining notes are on the crystal's structure and ground state.", "DFT often gives a metal weak moments that the real one lacks, so this one's may not be real."]}, "run_times": {"this_property": ["r²SCAN single point with band energies, 7 runs (5 atoms, 675 k-points, spin-polarised): from 34 s (bands at 165 k-points) to 2.2 min (bands at 320 k-points) on 16 vCPUs (Intel Xeon), summing to 8.6 min.", "BoltzTraP2, band interpolation and Boltzmann transport, 4 runs (5 atoms, 12 bands): from 5 s (72 irreducible k-points) to 15 s (1,169 irreducible k-points) on 4 vCPUs (AMD EPYC), summing to 32 s.", "Together these used 2.3 vCPU-hours."]}}